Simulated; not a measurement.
{"formula": "Sr3IrIn3Ge2", "space_group": "P-62m", "property": "optical response and colour of a metal", "method": {"name": "r²SCAN", "program": "dft", "known_error": "In our tests on 21 metals, its reflectance near 633 nm missed the measured one by 4 percentage points in the median, but by 19 to 28 in copper, TiN and AuAl₂, and in an earlier test by 38 in VN."}, "notes": ["The spectrum is that of independent particles, without local fields or spin–orbit coupling. The free electrons' damping isn't calculated, but taken as 0.1 eV. The transitions between bands are smeared by 0.1 eV, and their lifetimes, which would smooth peaks and dips, are left out.", "A reflectance is a flat surface's at normal incidence, and the colour is that of its mirror reflection in daylight. They and ε are means over polarisations. The film is free-standing and has that mean ε, and the sunlight is AM1.5G. The sphere is far smaller than the wavelength, and a value for a range is a mean over photon energy. The dip is the lowest clear local minimum from 390 to 750 nm, and its place is only rough.", "The lowest plasmon is taken as the first energy at which ε₁ rises through zero with an ε₂ under 2, or under 5 if that zero is sharp. The strongest peak of energy loss can lie far higher. Over 8 eV ε₁ often grazes zero, so the plasmon can be many eV wide, and another zero could have counted. Its energy hasn't been tested against measurement."], "values": {"unscreened_plasma_energy_of_free_electrons_eV": 3.06, "least_unscreened_plasma_energy_over_polarisations_eV": 2.33, "polarisation_of_plasmon_and_onset": "across c", "lowest_plasmon_eV": 12.27, "interband_onset_eV": null, "reflectance_percent": {"450 nm": 44, "550 nm": 55, "633 nm": 54, "650 nm": 53}, "permittivity_at_633_nm": {"ε1": 3.4, "ε2": 23}, "dip_in_reflectance": {"wavelength_nm": 450, "reflectance_percent": 44}, "interband_ε2": {"0.5 eV": 10, "0.75 eV": 13, "1 eV": 23, "1.25 eV": 22, "1.5 eV": 22, "2 eV": 22, "3 eV": 13, "5 eV": 6.2}, "colour_CIELAB": {"L*": 78, "a*": -3, "b*": 9, "C*": 10}, "sunlight_absorbed_by_an_opaque_piece_percent": 49, "daylight_through_a_10_nm_film_percent": 23, "width_of_hyperbolic_range_eV": 0.04, "absorption_of_a_small_sphere_in_water_um2_per_um3": {"400 to 700 nm": 16, "700 to 1350 nm": 4.7}, "mean_interband_ε2_from_800_to_2500_nm": 19}, "structure": {"cell": {"a": 7.509, "c": 4.622}, "sites": [["Sr", "3f", 0.4141, 0, 0], ["Ir", "1a", 0, 0, 0], ["In", "3g", 0.7649, 0, 0.5], ["Ge", "2d", "1/3", "2/3", 0.5]], "relaxed_in": "r²SCAN", "starting_structure": "a calculated one from the Alexandria database"}, "ground_state": {"method": "r²SCAN", "program": "dft", "energy_above_hull_meV_per_atom": 94, "magnetic_order": "none"}, "notes_on_the_results": {"notes": ["The free electrons' plasma energy is 3.06 eV (3.4 across c and 2.3 along c). The plasmon is given for light polarised across c, where the crystal conducts best. That polarisation's ε₁ first rises through zero at 0.69 eV, but with an ε₂ of 13 that is too damped to count as a plasmon. The lowest zero that is sharp, or has little loss, is the plasmon at 12.27 eV.", "Up to 8 eV, the mean ε₂ of the transitions between bands has a local peak of 25 at 1.1 eV. For light polarised across c, the ε₂ of the transitions between bands is already over 1 at 0.3 eV, the lowest energy that is looked at, so no onset is given. A clear window, in which it stays under 1 just above the plasmon, is looked for only where the plasmon lies under 5 eV.", "At 633 nm, by axis, ε is 6.3 + 22i across c and −2.3 + 25i along c. Depending on the polarisation, it reflects 51% across c and 59% along c, a contrast of 8 points.", "The absorption of a small sphere of it in water has no strong, clear peak between 0.5 and 5 eV, but rises to 82 μm² per μm³ by 5 eV. The sphere's plasmon needs ε₁ near −3.5 and a small ε₂.", "From 2.55 eV to 4.38 eV, ε₁ is negative for one polarisation and positive for another, and that is the widest of several such stretches. But to count as hyperbolic it has to be larger in size than ε₂ in both, and no such range is 0.05 eV wide. Within that stretch it comes nearest at 3.67 eV, where ε is −4.5 + 12i across c and 4.0 + 11i along c."]}, "run_times": {"this_property": ["r²SCAN single point with independent-particle optics (9 atoms, 360 k-points, 141 bands, k·p interpolation between the k-points): 2.4 min on 4 vCPUs (Intel Xeon)."]}}